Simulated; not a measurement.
{"formula": "Y2Ru2Ga", "space_group": "Immm", "property": "Mössbauer parameters", "of": {"nucleus": "99Ru"}, "method": {"name": "r²SCAN", "program": "dft", "known_error": "In our tests its isomer shifts missed 11 measured ones by 0.06 mm/s on average, of a range of 1.9."}, "notes": ["The parameters are for atoms at rest. Velocities are for the γ ray of 89.4 keV. The coupling is eQVzz, for the excited level's tabulated quadrupole moment Q of +231 mb (Stone, IAEA, INDC(NDS)-0833, 2021).", "The isomer shift is against Ru metal, from the density at the nucleus by a straight line that is fitted to the measured shifts of 11 sites. Four of those are complex ions, which we calculated in salts of our own choice. We haven't compared this nucleus's calculated couplings with measured ones."], "structure": {"cell": {"a": 4.156, "b": 5.687, "c": 8.454}, "sites": [["Y", "4i", 0, 0, 0.2926], ["Ru", "4g", 0, 0.2783, 0], ["Ga", "2b", 0, 0.5, 0.5]], "relaxed_in": "r²SCAN", "starting_structure": "a calculated one from the Open Quantum Materials Database"}, "values": {"sites": {"Ru": {"isomer_shift_mm_per_s": 0.07, "quadrupole_coupling_mm_per_s": -0.63, "Vzz_1e21_V_per_m2": -8.08, "asymmetry": 0.21, "Vzz_axis": "along b (towards a neighbouring Ru)"}}}, "ground_state": {"method": "r²SCAN", "program": "dft", "energy_above_hull_meV_per_atom": 8, "magnetic_order": "none"}, "notes_on_the_results": {"notes": ["By Löwdin's projections, Ru's d orbitals hold 7.52 electrons, and dxy + dx²−y² − (dxz + dyz)/2 − dz² is +0.20, with z along the axis of Vzz. These counts move charge from anions to cations, so they compare only between sites with like neighbours, and to about 0.03 electron. A positive imbalance makes Vzz more positive, but uneven p orbitals, which aren't counted, often outweigh it."]}, "run_times": {"this_property": ["r²SCAN single point with electric field gradients (5 atoms, 4,000 k-points): 14 s on 16 vCPUs (AMD EPYC).", "r²SCAN single point with electric field gradients (5 atoms, 1,944 k-points): 25 s on 4 vCPUs (AMD EPYC).", "r²SCAN single point (5 atoms, 864 k-points): 20 s on 4 vCPUs (AMD EPYC).", "Together these used 6.7 vCPU-minutes."]}}